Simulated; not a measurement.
{"formula": "BiAl2S4", "space_group": "P4/nnc", "property": "point defect", "of": {"defect": "N on S's site"}, "method": {"name": "r²SCAN supercell at one k-point, searched from several starting structures in PBEsol, corrected for its size, and set against HSE06's band edges", "program": "VASP 6.6.1, with our DFT code for the band edges and the permittivity, and pydefect 0.10.1 for the correction", "known_error": "Twenty-four acceptors' levels were 0.26 eV from measured ones on average, and mostly too deep; formation energies were 0.5 eV off for Schottky and Frenkel pairs, nearly all in halides, and a like calculation of neutral oxygen vacancies was 0.8 eV off."}, "notes": ["Charges from +1 to −1 were calculated, in a supercell of 56 atoms whose images lie 10.8 Å apart. There, at one mean-value k-point, away from Γ, VASP relaxed nine defect structures with PBEsol, and then, with r²SCAN, the best at each charge that the defect held. A relaxation stops, often at its first step in the second functional, once it is predicted to gain under 4 meV more in the first or 8 meV in the second, and that gain is counted. One that runs out of steps may have up to 50 meV left. The size correction (after Kumagai and Oba) uses a static permittivity of 7.6 to 15.8 by axis.", "N₂ is taken as no richer than at 1000 K and 1 bar, and all else is at 0 K.", "Only the nearest neighbours are listed, so longer bonds may be left out. In such a compound of Bi, HSE06's gap may be too wide as well as too narrow, and the levels' depths err with it. The edges' error also passes into the formation energies of charged states, and of those with a shallow or localised carrier.", "The remaining notes are on the crystal's structure and ground state.", "Without spin–orbit coupling, the gap in r²SCAN of a compound of Pb, Bi or Po can be far wider than the real one, as it is in PbTe and Bi₂Te₃.", "With spin–orbit coupling a gap in r²SCAN is usually too narrow, so it needn't be nearer the real one than the gap without."], "caution": "Some of these results are doubtful; see the notes after them.", "values": {"host_band_gap_eV": 3.38, "stable_charges": [1, -1], "further_charges_may_be_stable": true, "transition_levels": [{"charges": "+1/-1", "above_valence_band_eV": 0.8, "below_conduction_band_eV": 2.57}], "formation_energy_with_fermi_level_at_valence_band_top_eV": {"+1": 1.95, "-1": 3.55}, "formation_energy_with_fermi_level_in_mid_gap_eV": 1.86, "growth_for_these_energies": {"favours_the_defect": "most", "chemical_potentials_from_elements_at_0_K_eV": {"N": -1.03, "S": -0.68}, "in_equilibrium_with": ["N₂ gas at 1000 K and 1 bar", "solid Bi₂S₃ from the Materials Project", "solid AlN from the Materials Project"]}}, "structure": {"origin_choice": 2, "cell": {"a": 7.621, "c": 11.944}, "sites": [["Bi", "4e", 0.25, 0.25, 0.1188], ["Al", "4c", 0.25, 0.75, 0.75], ["Al", "4d", 0.25, 0.75, 0], ["S", "16k", 0.0895, 0.5944, 0.6251]], "relaxed_in": "r²SCAN", "starting_structure": "a calculated one from the Materials Project"}, "ground_state": {"method": "r²SCAN", "program": "our DFT code", "energy_above_hull_meV_per_atom": 0, "magnetic_order": "none"}, "notes_on_the_results": {"notes": ["Aligned by the mean electrostatic potential, HSE06's valence-band top lies 0.30 eV below r²SCAN's, and its conduction-band bottom 0.11 eV above r²SCAN's, whose gap is 2.97 eV with the supercell's settings. These values leave out spin–orbit coupling, which narrows the ground state's gap by 0.96 eV. Unless it is said below, a deep level stays put while those edges move, so its depth changes by that edge's shift.", "The level (+1/−1) takes more than one electron at once, but there the charge 0 lies 0.02 eV higher with its hole self-trapped (and its self-interaction taken out), so near that a negative U isn't shown.", "At a charge of −1, it has 2 Al at 1.83 Å and 1 Bi at 2.20 Å, where S had 2 Al at 2.27 Å, and lies 0.6 Å off the site. At a charge of +1, it has 2 Al at 1.85 Å and 1 Bi at 2.10 Å, where S had 2 Al at 2.27 Å, and lies 0.5 Å off the site, and 2 Bi atoms have moved 1.0 to 1.2 Å off their sites.", "The following capture's numbers are only for information, and aren't settled, since one of its two states is never stable. At a charge of 0 the defect can capture an electron from the conduction-band bottom, which frees 2.59 eV. The atoms then move, by 9.1 amu^½ Å in mass-weighted distance, and give 0.68 eV to phonons, so the emission peaks at 1.91 eV. Of that relaxation, 0.18 eV is the correction for the cell's size, mostly for the ions' polarisation beyond it. The motion and its forces are only those within the cell. By the forces that set off that motion, the phonons' mean energy is 25 meV, and so the Huang–Rhys factor is 27. That makes the band 0.31 eV wide at half its height in the cold, and 0.46 eV at 300 K. The two states' parabolas cross 1.3 eV up, which is the classical barrier to capture without light. Any error in HSE06's gap passes into these energies. This capture is at the level (0/−1), 0.78 eV above the valence-band top and 2.59 eV below the conduction-band bottom. That isn't among the levels above, since the state at a charge of 0 misses being stable by 0.02 eV where it comes nearest. In that state the hole traps itself. It is shared by two Bi that were already bonded, and hold 41% and 22% of its orbital. Their bond lengthens from 3.15 to 3.26 Å. The first Bi's 4 bonds to S, of 2.81 to 2.88 Å, shorten by 0.03 Å.", "With the Fermi level at the valence-band top, the formation energy is 2.77 eV at a charge of 0. By these runs that charge is never stable."]}, "run_times": {"this_property": ["Our DFT code, r²SCAN single point (28 atoms, 18 k-points): 14 s on 4 vCPUs (AMD EPYC).", "Our DFT code, HSE06 single point with band energies (28 atoms, 18 k-points, bands at 4 k-points): 2.2 min on 32 vCPUs (AMD EPYC).", "Our DFT code, r²SCAN single point with band energies (28 atoms, 32 k-points, bands at 4 k-points): 23 s on 4 vCPUs (AMD EPYC).", "Our DFT code, r²SCAN DFPT Γ-point phonons, permittivity and Born charges with their ground state (28 atoms, 18 k-points, further k-points of its own for the field's response): 62 s on 16 vCPUs (AMD EPYC).", "pydefect, finite-size charge corrections, 38 runs: 2 to 6 s each on 4 vCPUs, summing to 2.1 min.", "Its runs, timed or not, include those on the perfect crystal, and any on an element, but not those behind its hull of competing phases."]}}